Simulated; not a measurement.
{"formula": "TiVMn", "space_group": "Imma", "property": "magnetic ground state among collinear orders", "method": {"name": "r²SCAN", "program": "dft", "known_error": "On metals of V to Ni other than oxides and halides in our tests, it told rightly whether a magnet has a net moment or is an antiferromagnet in 82 of 96, made strong magnets' net moments 14% too large on average, and gave moments to 13 of 22 that have no magnetic order. Its competing phases and elements may have used any of our builds. Put on one zero, their energies agreed within 0.13 meV per atom in nine of ten, but about one magnetic run in fifty ended in another state."}, "notes": ["The moments are spins alone, and a site's is that within a sphere whose radius is about 0.4 of its atom's shortest bond.", "The polarisation is averaged over about 0.1 eV.", "Moments that are too large can reverse the polarisation's sign, as they do in iron.", "In our tests r²SCAN made most magnetic metals' net moments too large, a few by over half. A weak moment can be several times too large, and even a large one may not be real."], "caution": "Some of these results are doubtful; see the notes after them.", "structure": {"cell": {"a": 5.109, "b": 4.936, "c": 6.844}, "sites": [["Ti", "4e", 0, 0.25, 0.6224], ["V", "4a", 0, 0, 0], ["Mn", "4c", 0.25, 0.25, 0.25]], "relaxed_in": "r²SCAN", "starting_structure": "a calculated one from the Alexandria database"}, "values": {"magnetic_order": "ferrimagnetic", "kind_of_order_is_decided_in_this_method": true, "net_moment_μB_per_formula_unit": 0.27, "magnetisation_T": 0.072, "site_moments_μB": {"Ti": -0.64, "V": -1.06, "Mn": 2.42}, "spin_polarisation_at_fermi_level_percent": 46, "list_of_orders": [{"order": "the ground state's order (spins opposed in all of the Mn–V pairs at 2.47 Å, none of the Mn–Mn pairs at 2.55 Å and none at 4.22 Å)", "energy_meV_per_magnetic_atom": 0}, {"order": "spins opposed in all of the Mn–V pairs at 2.47 Å, none of the Mn–Mn pairs at 2.55 Å and half at 4.22 Å (1.1 μB on only half of the V)", "energy_meV_per_magnetic_atom": 74}, {"order": "spins opposed in 3/4 of the Mn–V pairs at 2.47 Å, half of the Mn–Mn pairs at 2.55 Å and half at 4.22 Å (0.6 μB on V)", "energy_meV_per_magnetic_atom": 93}]}, "ground_state": {"method": "r²SCAN", "program": "dft", "energy_above_hull_meV_per_atom": 12}, "notes_on_the_results": {"notes": ["By their coarse meshes of k-points, the list's energies can be several meV off.", "Spins are opposed in all of the Mn–V pairs at 2.47 Å and in none of the V–V pairs at 2.47 Å.", "This is the lowest state found from 20 collinear starts. The list's distances and energies, per V or Mn atom, are from rougher runs with fewer k-points, on the structure relaxed from parallel spins. Some spins of a parallel start turned over by themselves, so there is no relaxed parallel state to compare with. The list leaves out further states, from +100 up."]}}